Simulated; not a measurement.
{"formula": "Sr2V2O7", "space_group": "C2/m", "property": "relaxed structure and formation energy", "method": {"name": "r²SCAN", "program": "dft", "known_error": "On oxides and halides in our tests, it missed measured formation enthalpies by 0.07 eV per atom and volumes by 1% on average. Its competing phases and elements may have used any of our builds. Put on one zero, their energies agreed within 0.13 meV per atom in nine of ten, but about one magnetic run in fifty ended in another state."}, "notes": ["A learned potential took the relaxation's first steps, and DFT finished it. No distortion of lower symmetry was looked for, except any that an order of spins or orbitals brings, so the crystal may be unstable against one.", "The hull is built from a list of measured and predicted phases of these elements, in the same method. Most of those were relaxed by a learned potential and then loosely by DFT, which in a few left the potential's cell as it was.", "In our tests the cohesive energies of 22 transition metals missed by 0.4 eV per atom on average, and a compound carries its elements' errors in proportion.", "A label such as O1 counts that element's sites, in the structure's order.", "The formation energy is relative to fcc Sr (ferromagnetic in r²SCAN, unlike the real metal; the moments lower that metal by about 8 meV per Sr atom), bcc V and O₂ molecules.", "In our tests on thirteen oxides of pentavalent V, the gap in r²SCAN was from 13% narrower than the measured one to 30% wider, and more often wider."], "structure": {"cell": {"a": 7.604, "b": 9.711, "c": 4.994, "beta": 101.29}, "sites": [["Sr", "4g", 0, 0.3012, 0], ["V", "4i", 0.2186, 0, 0.4168], ["O", "2c", 0, 0, 0.5], ["O", "4i", 0.3717, 0, 0.7096], ["O", "8j", 0.2408, 0.143, 0.2331]], "relaxed_in": "r²SCAN", "before_relaxation": {"source": "a calculated one from the Alexandria database", "space_group": "C2/m", "cell": {"a": 7.686, "b": 9.868, "c": 5.09, "beta": 101.65}, "sites": [["Sr", "4g", 0, 0.3034, 0], ["V", "4i", 0.2182, 0, 0.4143], ["O", "2c", 0, 0, 0.5], ["O", "4i", 0.3739, 0, 0.7081], ["O", "8j", 0.2389, 0.1436, 0.2291]]}}, "values": {"formation_energy_eV_per_atom": -3.007, "energy_above_hull_meV_per_atom": 26, "cohesive_energy_eV_per_atom": 5.99, "band_gap_eV": 3.7, "gap_is_direct": false, "least_direct_gap_eV": 3.88, "density_g_per_cm3": 3.57, "volume_Å3_per_atom": 16.44, "magnetic_order": "none", "dimensions_of_bonding": 3, "is_polar": false, "nearest_neighbours_Å": {"V–O": 1.68, "Sr–O": 2.5}, "neighbours": {"Sr": "6 O (4 at 2.50 and 2 at 2.54 Å)", "V": "4 O (1 at 1.68, 2 at 1.69 and 1 at 1.79 Å) [VO₄ tetrahedron]", "O1": "2 V at 1.79 Å (180° apart)", "O2": "1 V at 1.68 Å and 2 Sr at 2.50 Å", "O3": "1 V at 1.69 Å and 2 Sr at 2.50 and 2.54 Å"}, "shortest_distances_of_other_pairs_Å": {"V–V": 3.58, "Sr–V": 3.78, "Sr–Sr": 3.86}, "lowest_mixture_of_other_formulas": [{"formula": "Sr3V2O8", "space_group": "R-3m", "share_of_atoms": 0.591, "formation_energy_eV_per_atom": -3.125, "structure_is_from": "the Materials Project"}, {"formula": "SrV2O6", "space_group": "Pnma", "share_of_atoms": 0.409, "formation_energy_eV_per_atom": -2.821, "structure_is_from": "the Materials Project"}], "energy_above_that_mixture_meV_per_atom": -6}, "measured": ["Measured on Sr2V2O7 (P-1): band gap 2.97 eV (powder, UV-visible absorption edge).", "Measured on Sr2V2O7 (P41): volume 14.50 Å³/atom (diffraction)."], "notes_on_the_results": {"notes": ["Through its 6 O, Sr shares edges with 3 Sr, and corners with 6 V. Through its 4 O, V shares corners with 6 Sr and 1 V (V–O–V 180°).", "The crystal lies 26 meV per atom above another structure of this formula, in space group P4_1. That structure has a formation energy of −3.033 eV per atom and 14.5 Å³ per atom, and is listed with 88 atoms in its primitive cell. On its own mesh of k-points, that structure's gap is 3.9 eV in r²SCAN. The Materials Project or the COD lists a sample in that space group.", "No moments survive from a start with parallel spins.", "The band gap is indirect, from the zone-boundary point k = (0, 0, 0.5) to the zone-boundary point k = (0.5, 0.5, 0). The least direct gap lies at the zone-boundary point k = (0, 1, 0.5). Here k is in the reciprocal axes of the conventional cell."]}, "run_times": {"relaxation_and_ground_state": ["The learned potential PET-OMat, first guess at the structure, which DFT may not use (11 atoms): 8 s on 4 vCPUs (Intel Xeon).", "r²SCAN single point, 2 runs (11 atoms): 16 s (224 k-points) and 19 s (48 k-points, spin-polarised) on 4 vCPUs (AMD EPYC).", "r²SCAN relaxation (11 atoms, 48 k-points, 6 steps): 13 s on 4 vCPUs (AMD EPYC).", "r²SCAN single point with band energies (11 atoms, 48 k-points, bands at 118 k-points): 7 s on 16 vCPUs (AMD EPYC).", "r²SCAN single point with band energies, 2 runs (11 atoms, 48 k-points): 8 s (bands at 20 k-points) and 10 s (bands at 53 k-points) on 4 vCPUs (AMD EPYC).", "Together these used 6.8 vCPU-minutes."]}}